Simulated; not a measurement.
{"formula": "LaGaAl2", "space_group": "Cmcm", "property": "Bader charges", "method": {"name": "r²SCAN, with Bader's analysis of the density", "program": "our DFT code", "known_error": "In our tests on over 100 crystals, our DFT code's and VASP's mean charges of an element differed by 0.01 e in the median, and by about 0.3 e at most, in perchlorates, where our DFT code's match a calculation with all the electrons."}, "notes": ["A Bader charge is not an oxidation state: in a salt it's usually smaller, and in an alloy it also counts how the atoms share the space.", "Our own script averages the atoms' charges, and gives any maximum of the density on a bond between two like atoms of a non-metal or metalloid to those atoms.", "Electrons between the atoms, as in an electride, count as an atom's unless the density has a maximum there."], "structure": {"cell": {"a": 6.685, "b": 11.667, "c": 4.537}, "sites": [["La", "4c", 0, 0.1684, 0.25], ["Ga", "4c", 0, 0.6386, 0.25], ["Al", "8g", 0.2038, 0.4346, 0.25]], "relaxed_in": "r²SCAN", "starting_structure": "a calculated one from the Open Quantum Materials Database"}, "values": {"mean_charges_e": {"La": 1.3, "Ga": -1.12, "Al": -0.09}, "mean_basin_volumes_Å3": {"La": 23.9, "Ga": 24.5, "Al": 20.0}}, "ground_state": {"method": "r²SCAN", "program": "our DFT code", "energy_above_hull_meV_per_atom": 31, "magnetic_order": "none"}, "run_times": {"this_property": ["Our DFT code, r²SCAN single point with Bader charges (8 atoms, 480 k-points): 19 s on 4 vCPUs (Intel Xeon)."]}}